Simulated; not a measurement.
{"formula": "Pb3(IO3)2Cl4", "space_group": "C2/c", "property": "phonon spectrum", "method": {"name": "harmonic phonons by finite displacements in r²SCAN", "program": "The DFT code for the forces and phonopy 4.13 for the interpolation, with our own scripts for the force constants and sums", "known_error": "In our tests of r²SCAN on insulators without moments, the highest optical frequency at Γ, without any longitudinal shift, was typically 1.3% from the measured one (91 crystals) and the entropy at 298 K 1.2% (62), with nine in ten within about 6 and 4%, but one soft polar mode was 30% too low."}, "notes": ["The force constants are from frozen waves at 6 distinct wavevectors, on a superlattice that is at least 14 Å across.", "The LO–TO splitting is from Born charges and ε∞ found by perturbation theory with r²SCAN.", "The optical frequencies at Γ are without the shift of the longitudinal modes.", "The sums over the modes are given whether or not the crystal survives to each temperature, and leave out anharmonicity and thermal expansion.", "An instability between the calculated wavevectors could be missed, as could a weak one to a uniform strain.", "The Debye temperature is that of a Debye spectrum with the same mean frequency, and can lie far from the usual one, which rests on the sound waves.", "The dispersion's lines are in the reciprocal axes of the conventional cell, and run from Γ up to the wave that doubles the primitive cell. A point with * is interpolated, which is least sure for the lowest branches, and can make a real mode imaginary. At ζ = 0 the longitudinal modes have their shift for that direction.", "Wavevectors q are in the reciprocal axes of the conventional cell.", "The vibrations are calculated without spin–orbit coupling, which can shift them with such heavy atoms.", "The remaining notes are on the crystal's structure and ground state.", "The gap in r²SCAN is typically 20 to 30% too narrow, by our tests.", "With spin–orbit coupling a gap in r²SCAN is usually too narrow, so it needn't be nearer the real one than the gap without."], "caution": "The crystal's structure or ground state is in some doubt; see the notes after the results.", "structure": {"cell": {"a": 15.474, "b": 7.454, "c": 12.037, "beta": 118.14}, "sites": [["Pb", "4e", 0, 0.174, 0.25], ["Pb", "8f", 0.1972, 0.1423, 0.6765], ["I", "8f", 0.0529, 0.2827, 0.9722], ["Cl", "8f", 0.1227, 0.4551, 0.7681], ["Cl", "8f", 0.2055, 0.0469, 0.3931], ["O", "8f", 0.0054, 0.0856, 0.6223], ["O", "8f", 0.0393, 0.3166, 0.4765], ["O", "8f", 0.1494, 0.1827, 0.1147]], "relaxed_in": "r²SCAN", "starting_structure": "a calculated one from the Materials Project"}, "values": {"has_imaginary_modes": false, "highest_frequency_cm-1": 793, "optical_frequencies_at_gamma_cm-1": [23, 31, 36, 37, 38, 44, 46, 47, 47, 51, 53, 55, 61, 62, 70, 72, 74, 75, 83, 83, 85, 86, 88, 90, 91, 92, 97, 98, 99, 106, 109, 110, 111, 117, 120, 121, 122, 125, 127, 132, 132, 139, 141, 144, 146, 150, 153, 155, 163, 167, 168, 170, 173, 175, 180, 183, 184, 185, 185, 191, 196, 206, 217, 312, 313, 314, 315, 330, 333, 341, 342, 354, 355, 375, 377, 715, 725, 727, 730, 731, 740, 743, 772, 776, 777, 778, 778], "highest_longitudinal_frequency_at_gamma_cm-1": 792, "frequencies_at_zone_boundary_cm-1": {"q = (0, 0, 1/2)": [18, 18, 24, 24, 33, 33, 39, 39, 44, 44, 47, 47, 50, 50, 59, 59, 67, 67, 74, 74, 79, 79, 86, 86, 90, 90, 94, 94, 99, 99, 102, 102, 106, 106, 109, 109, 117, 117, 118, 118, 128, 128, 137, 137, 140, 140, 147, 147, 154, 154, 162, 162, 170, 170, 175, 175, 178, 178, 182, 182, 187, 187, 196, 196, 211, 211, 312, 312, 318, 318, 333, 333, 341, 341, 358, 358, 377, 377, 720, 720, 729, 729, 743, 743, 774, 774, 777, 777, 778, 778], "q = (1, 0, 1/2)": [24, 24, 26, 26, 35, 35, 41, 41, 45, 45, 50, 50, 51, 51, 59, 59, 72, 72, 75, 75, 76, 76, 84, 84, 90, 90, 94, 94, 100, 100, 106, 106, 109, 109, 114, 114, 121, 121, 123, 123, 130, 130, 136, 136, 140, 140, 149, 149, 153, 153, 162, 162, 165, 165, 171, 171, 176, 176, 182, 182, 192, 192, 196, 196, 213, 213, 308, 308, 318, 318, 334, 334, 341, 341, 359, 359, 377, 377, 725, 725, 729, 729, 740, 740, 757, 757, 776, 776, 778, 778], "q = (1/2, 1/2, 0)": [25, 27, 30, 31, 35, 38, 42, 42, 46, 48, 49, 51, 54, 56, 57, 58, 60, 63, 70, 72, 76, 79, 83, 84, 85, 87, 93, 95, 99, 103, 104, 104, 108, 109, 116, 116, 118, 118, 122, 122, 125, 129, 135, 136, 138, 142, 148, 149, 153, 153, 160, 161, 165, 167, 168, 172, 173, 177, 182, 182, 189, 195, 196, 199, 206, 212, 309, 310, 311, 319, 337, 339, 345, 349, 362, 368, 372, 378, 722, 724, 725, 732, 738, 740, 745, 753, 774, 774, 784, 790], "q = (1, 0, 0)": [26, 27, 28, 30, 31, 33, 38, 42, 44, 45, 47, 50, 52, 53, 63, 64, 64, 67, 76, 76, 76, 78, 81, 88, 88, 94, 94, 95, 96, 98, 103, 108, 108, 111, 114, 118, 119, 120, 120, 123, 125, 126, 136, 136, 138, 146, 147, 151, 153, 154, 154, 165, 165, 168, 170, 171, 174, 178, 186, 186, 188, 191, 192, 200, 204, 218, 308, 308, 315, 321, 330, 334, 342, 344, 353, 364, 372, 382, 717, 725, 727, 729, 737, 741, 759, 769, 773, 777, 778, 779], "q = (1/2, 1/2, 1/2)": [27, 28, 29, 32, 33, 37, 41, 43, 45, 46, 46, 53, 53, 54, 57, 60, 60, 65, 69, 75, 77, 81, 82, 85, 89, 90, 90, 93, 100, 101, 105, 107, 107, 111, 111, 114, 115, 117, 124, 125, 127, 130, 133, 134, 141, 145, 146, 150, 152, 157, 159, 160, 162, 166, 169, 170, 171, 176, 182, 183, 190, 193, 198, 201, 205, 207, 308, 309, 314, 317, 340, 343, 346, 346, 362, 364, 374, 377, 723, 724, 726, 730, 737, 743, 746, 751, 774, 774, 785, 790]}, "dispersion_cm-1": {"(ζ, 0, 0)": {"ζ = 0": [0, 0, 0, 23, 31, 36, 37, 38, 44, 47, 47, 51, 53, 54, 55, 62, 64, 70, 74, 75, 83, 83, 85, 85, 86, 90, 91, 92, 96, 97, 98, 106, 106, 110, 111, 117, 120, 120, 122, 122, 127, 132, 132, 136, 139, 141, 144, 146, 150, 155, 162, 167, 168, 170, 173, 175, 179, 183, 184, 185, 185, 191, 196, 197, 206, 217, 312, 313, 314, 315, 330, 333, 341, 342, 355, 368, 375, 377, 717, 725, 727, 731, 740, 743, 764, 772, 776, 778, 778, 780], "ζ = 1/2*": [18, 18, 26, 28, 31, 34, 38, 39, 43, 44, 46, 48, 51, 57, 59, 62, 65, 70, 72, 73, 78, 78, 83, 88, 89, 93, 94, 95, 98, 102, 103, 105, 106, 110, 112, 115, 117, 119, 121, 121, 125, 128, 132, 134, 137, 147, 147, 150, 151, 154, 158, 164, 167, 168, 170, 174, 177, 181, 182, 185, 188, 192, 195, 198, 211, 212, 310, 310, 314, 319, 332, 332, 341, 343, 354, 366, 374, 380, 717, 724, 727, 731, 740, 742, 767, 767, 774, 777, 778, 780], "ζ = 1": [26, 27, 28, 30, 31, 33, 38, 42, 44, 45, 47, 50, 52, 53, 63, 64, 64, 67, 76, 76, 76, 78, 81, 88, 88, 94, 94, 95, 96, 98, 103, 108, 108, 111, 114, 118, 119, 120, 120, 123, 125, 126, 136, 136, 138, 146, 147, 151, 153, 154, 154, 165, 165, 168, 170, 171, 174, 178, 186, 186, 188, 191, 192, 200, 204, 218, 308, 308, 315, 321, 330, 334, 342, 344, 353, 364, 372, 382, 717, 725, 727, 729, 737, 741, 759, 769, 773, 777, 778, 779]}, "(0, ζ, 0)": {"ζ = 0": [0, 0, 0, 23, 31, 36, 37, 38, 46, 47, 47, 47, 52, 53, 55, 61, 62, 72, 74, 75, 76, 83, 85, 86, 88, 90, 91, 92, 97, 97, 99, 106, 109, 110, 111, 117, 119, 121, 122, 125, 127, 130, 132, 139, 141, 142, 144, 150, 153, 155, 163, 163, 168, 169, 170, 174, 175, 180, 183, 184, 185, 186, 191, 205, 206, 217, 312, 313, 315, 319, 330, 333, 341, 354, 355, 366, 375, 377, 715, 725, 727, 730, 731, 743, 747, 772, 777, 778, 778, 792], "ζ = 1/2*": [22, 29, 31, 31, 36, 38, 39, 43, 44, 48, 50, 50, 54, 54, 59, 60, 60, 65, 68, 72, 77, 80, 81, 82, 88, 89, 94, 94, 99, 101, 103, 103, 105, 106, 113, 118, 120, 120, 122, 124, 126, 132, 132, 137, 139, 141, 147, 150, 152, 154, 159, 161, 164, 167, 169, 171, 174, 177, 180, 185, 192, 193, 194, 205, 205, 207, 308, 311, 311, 320, 335, 341, 347, 349, 362, 365, 373, 379, 722, 723, 725, 730, 735, 742, 746, 754, 774, 775, 784, 791], "ζ = 1": [26, 27, 28, 30, 31, 33, 38, 42, 44, 45, 47, 50, 52, 53, 63, 64, 64, 67, 76, 76, 76, 78, 81, 88, 88, 94, 94, 95, 96, 98, 103, 108, 108, 111, 114, 118, 119, 120, 120, 123, 125, 126, 136, 136, 138, 146, 147, 151, 153, 154, 154, 165, 165, 168, 170, 171, 174, 178, 186, 186, 188, 191, 192, 200, 204, 218, 308, 308, 315, 321, 330, 334, 342, 344, 353, 364, 372, 382, 717, 725, 727, 729, 737, 741, 759, 769, 773, 777, 778, 779]}, "(0, 0, ζ)": {"ζ = 0": [0, 0, 0, 23, 31, 36, 37, 38, 44, 46, 47, 49, 51, 53, 55, 62, 65, 70, 73, 74, 83, 83, 85, 86, 86, 90, 91, 92, 97, 97, 98, 104, 106, 110, 111, 117, 118, 120, 121, 122, 127, 130, 132, 132, 139, 143, 144, 146, 150, 155, 162, 167, 168, 170, 173, 175, 178, 182, 184, 185, 185, 191, 191, 196, 206, 217, 312, 314, 315, 320, 330, 335, 341, 342, 355, 361, 375, 377, 716, 725, 727, 731, 740, 743, 772, 776, 776, 777, 778, 778], "ζ = 1/4*": [11, 11, 21, 23, 29, 35, 37, 38, 44, 46, 46, 49, 50, 53, 57, 62, 66, 69, 73, 74, 80, 81, 83, 88, 89, 89, 92, 92, 97, 98, 99, 105, 105, 109, 109, 113, 118, 119, 120, 121, 127, 128, 134, 135, 140, 143, 143, 149, 150, 156, 163, 163, 170, 171, 174, 175, 178, 180, 181, 185, 185, 190, 194, 196, 207, 215, 312, 313, 316, 319, 331, 334, 341, 342, 356, 360, 376, 377, 717, 723, 727, 730, 741, 743, 773, 775, 776, 777, 778, 778], "ζ = 1/2": [18, 18, 24, 24, 33, 33, 39, 39, 44, 44, 47, 47, 50, 50, 59, 59, 67, 67, 74, 74, 79, 79, 86, 86, 90, 90, 94, 94, 99, 99, 102, 102, 106, 106, 109, 109, 117, 117, 118, 118, 128, 128, 137, 137, 140, 140, 147, 147, 154, 154, 162, 162, 170, 170, 175, 175, 178, 178, 182, 182, 187, 187, 196, 196, 211, 211, 312, 312, 318, 318, 333, 333, 341, 341, 358, 358, 377, 377, 720, 720, 729, 729, 743, 743, 774, 774, 777, 777, 778, 778]}}, "density_of_states": {"bin_width_cm-1": 40, "percent_of_modes": [8, 16, 18, 15, 14, 3, 0, 4, 5, 4, 0, 0, 0, 0, 0, 0, 0, 0, 8, 5]}, "mean_frequency_cm-1": 226, "mean_frequency_by_element_cm-1": {"Pb": 59, "I": 186, "Cl": 133, "O": 386}, "debye_temperature_of_the_mean_frequency_K": 434, "widest_gap_cm-1": 333, "branch_groups": [{"branches": 66, "range_cm-1": [0, 218], "kinetic_energy_percent": {"Cl": 36, "Pb": 27, "O": 22, "I": 15}}, {"branches": 4, "range_cm-1": [307, 321], "kinetic_energy_percent": {"O": 94}}, {"branches": 8, "range_cm-1": [330, 382], "kinetic_energy_percent": {"O": 88}}, {"branches": 12, "range_cm-1": [715, 793], "kinetic_energy_percent": {"O": 89, "I": 11}}], "zero_point_energy_meV_per_atom": 42.1, "vibrational_free_energy_meV_per_atom": {"50 K": 41, "100 K": 35, "200 K": 13, "298 K": -19, "600 K": -157, "1000 K": -397}, "vibrational_entropy_J_per_K_mol_atoms": {"50 K": 6.4, "100 K": 14.8, "200 K": 27.0, "298 K": 35.3, "600 K": 51.3, "1000 K": 63.7}, "isochoric_heat_capacity_J_per_K_mol_atoms": {"50 K": 9.1, "100 K": 15.2, "200 K": 19.7, "298 K": 21.7, "600 K": 23.9, "1000 K": 24.5}, "isochoric_specific_heat_at_298_K_J_per_g_K": 0.292, "mean_on_site_force_constant_N_per_m": {"Pb": 59, "I": 590, "Cl": 41, "O": 201}, "rms_displacement_along_one_axis_at_298_K_Å": {"Pb": 0.147, "I": 0.11, "Cl": 0.147, "O": 0.14}, "rms_displacement_along_one_axis_at_0_K_Å": {"Pb": 0.042, "I": 0.038, "Cl": 0.064, "O": 0.069}, "rms_displacement_by_axis_at_298_K_Å": {"Pb": {"a": 0.14, "b": 0.137, "c": 0.162}, "I": {"a": 0.108, "b": 0.108, "c": 0.11}, "Cl": {"a": 0.141, "b": 0.155, "c": 0.149}, "O": {"a": 0.147, "b": 0.136, "c": 0.148}}}, "ground_state": {"method": "r²SCAN", "program": "dft", "energy_above_hull_meV_per_atom": 0, "magnetic_order": "none"}, "notes_on_the_results": {"notes": ["The zone's boundary is listed only where a wave doubles the cell. The softest mode there has 73% of its kinetic energy on Pb, 11% on I and 10% on Cl. Pb moves furthest.", "The remaining notes are on the crystal's structure and ground state.", "The ground state's band edges weren't searched for again with spin–orbit coupling, so its gap with that may be too wide."]}, "run_times": {"this_property": ["r²SCAN single point (30 atoms, 24 k-points): 24 s on 4 vCPUs (AMD EPYC).", "r²SCAN single point, 207 runs: from 8 s (30 atoms, 24 k-points) to 84 s (60 atoms, 12 k-points) on 16 vCPUs, summing to 2.2 h.", "r²SCAN DFPT permittivity and Born charges with their ground state (30 atoms, 18 k-points, further k-points of its own for the field's response): 56 s on 16 vCPUs (Intel Xeon).", "phonopy, phonon spectrum and thermal properties from given force constants (30 atoms): 10 s on 4 vCPUs (AMD EPYC).", "phonopy, phonon density of states from given force constants (30 atoms): 4 s on 4 vCPUs (AMD EPYC).", "phonopy, phonon dispersion from given force constants (30 atoms): 2 s on 4 vCPUs (AMD EPYC).", "Together these used 35 vCPU-hours."]}}